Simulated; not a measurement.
{"material": "LaS on c-BN(110)", "family": "contacts to nitride semiconductors", "design": {"semiconductor": "c-BN", "face": "(110)", "contact": "LaS"}, "name": "LaS on c-BN(110)", "semiconductor": "c-BN", "semiconductor_face": "(110)", "contact": "LaS", "contact_structure": "relaxed from COD 1539531", "contact_space_group": "Fm-3m", "spin": "none, so any magnetic order is left out", "terminating_element": null, "segregated_element": null, "method": "Periodic cells of alternating semiconductor and contact, each with two interfaces and its own orientation of the contact, which takes the strain. The learned potential PET-MAD chose each cell's endings and arrangement. Our DFT code then relaxed all but the semiconductor's middle in r²SCAN (PAW, 480 eV). A barrier joins r²SCAN's Fermi level to the bulk's HSE06 band edges through the electrostatic potential in that middle, with spin–orbit coupling in the valence edge. It and the interface energy are means of the cell's two interfaces. The interface energy is against the bulk semiconductor and the strained contact, whose strain energy is the learned potential's, at the chemical potentials given, which are in the middle of any range that is left free, and against the pure element for any added atoms. That with no reservoir has each cell at the potentials that favour it least, of those that the two crystals allow. A relaxation has settled once its forces are under 0.12 eV/Å and the next step promises under 0.03 eV, or once they are under 0.35 eV/Å and two steps have gained under 0.03 eV.", "check_against_measurements": {"summary": "This method failed its comparison with measurements on such contacts. Against published electron barriers of 13 contacts on GaN and AlN, it was 1.16 eV off (root mean square), though studies of n-type and p-type layers differ by more than that among themselves. Within one study, the difference between two contacts was 1.00 eV off, which is worse than the 0.42 eV of predicting none. AlGaN₂, BN, most compounds and interface energies are unchecked. That comparison came before the search was made to favour stoichiometric faces, and a rerun of most of its cases was still worse than predicting none. The calculated gaps of GaN and AlN are 3.15 and 5.61 eV, against a measured 3.43 (Liu et al., MRS Proceedings) and 6.02 (Physical Review B 82, 075208, 2010). So these values are this method's, and aren't known to be a real contact's.", "properties": {}}, "notes": ["with one cell, the barrier is that of the arrangement found, and another search could give a different one", "every interface is clean and at 0 K; the search lets the outer 3 to 4 Å of each crystal mix, which for a reactive metal can take up most or all of the contact, as that may be only 11 Å thick", "the search is short and can miss the lowest arrangement, and the barriers have no image lowering or band bending", "the k-mesh is shifted to leave out the zone's centre, so states at a band's very edge aren't sampled; a negative barrier means that the Fermi level lies in the band, and its size is rough", "VASP supplied the band edges' small steps from the k-mesh to the true extrema, and the spin–orbit shift", "in choosing the cells, any more or less N than a stoichiometric face has was priced at whichever end of the semiconductor's range of chemical potentials favours it least"], "electron_barrier_eV": 1.48, "hole_barrier_eV": 4.3, "hse06_band_gap_eV": 5.78, "interface_energy_J_per_m2": 3.18, "interface_energy_with_no_reservoir_J_per_m2": 3.88, "values_are": "means over the cells", "cells_without_a_result": 0, "barrier_standard_error_eV": 0.27, "barrier_standard_error_is": "from the 0.27 eV by which such a contact's cells usually scatter", "chemical_potentials_against_the_elements_eV": {"B": -1.32, "N": -1.32, "La": -2.44, "S": -2.44}, "cells": [{"contact_face": "(100)", "contact_strains_percent": [6.3, 0.2], "area_angstrom2": 55.4, "formula": "B96La13N96S15", "electron_barrier_eV": 1.48, "hole_barrier_eV": 4.3, "interface_energy_J_per_m2": 3.18, "k_mesh": [6, 2, 1], "largest_force_eV_per_angstrom": 0.256, "relaxation_settled": true, "thickest_mixed_layer_angstrom": 0.0, "contact_atoms": 28, "contact_atoms_over_3.6_angstrom_from_the_semiconductors": 18, "structure_from_the_learned_potential": {"lattice_angstrom": [[2.555, 3.613, 0.0], [-10.22, 7.227, 0.0], [-2.927, -0.46, 36.598]], "species": ["S", "La", "S", "S", "La", "La", "S", "S", "S", "La", "La", "N", "N", "N", "N", "N", "N", "B", "B", "B", "B", "B", "B", "N", "N", "B", "N", "B", "N", "N", "N", "B", "B", "B", "B", "N", "N", "N", "N", "N", "N", "B", "B", "B", "B", "B", "B", "B", "N", "B", "N", "B", "N", "N", "N", "B", "B", "N", "B", "N", "B", "N", "N", "B", "N", "N", "N", "B", "B", "B", "B", "N", "N", "N", "N", "N", "N", "B", "B", "B", "B", "B", "B", "N", "N", "N", "N", "N", "N", "B", "B", "B", "B", "B", "B", "N", "N", "N", "N", "N", "N", "B", "B", "B", "B", "B", "B", "N", "N", "N", "N", "N", "N", "B", "B", "B", "B", "B", "B", "N", "N", "N", "N", "N", "N", "B", "B", "B", "B", "B", "B", "N", "N", "N", "N", "N", "N", "B", "B", "B", "B", "B", "B", "B", "B", "B", "B", "B", "B", "N", "N", "N", "N", "N", "N", "N", "N", "B", "N", "B", "B", "B", "N", "B", "B", "N", "N", "B", "B", "B", "B", "B", "B", "N", "N", "N", "N", "N", "N", "B", "B", "B", "B", "B", "N", "B", "N", "N", "N", "N", "N", "B", "B", "B", "B", "B", "B", "N", "N", "N", "N", "N", "N", "La", "La", "S", "S", "S", "La", "La", "S", "S", "La", "S", "La", "La", "La", "S", "S", "S"], "cartesian_positions_angstrom": [[-0.115, 1.275, -15.367], [-3.938, 6.689, -15.456], [-6.892, 6.1, -15.339], [-3.54, 3.658, -15.27], [-7.347, 9.134, -15.359], [-0.537, 4.25, -15.285], [-6.956, 8.962, -12.651], [-3.935, 6.738, -12.648], [-0.971, 4.382, -12.558], [-6.853, 6.249, -12.201], [-3.603, 3.448, -12.01], [-7.642, 6.205, -9.631], [-2.562, 2.621, -9.624], [-2.538, 6.222, -9.624], [-5.122, 6.206, -9.606], [0.01, 2.618, -9.582], [-7.647, 9.857, -9.582], [-6.396, 9.186, -9.354], [-1.254, 1.958, -9.355], [-3.83, 5.579, -9.34], [1.292, 1.977, -9.344], [-1.266, 5.549, -9.328], [-6.38, 5.538, -9.307], [-6.38, 8.079, -8.343], [1.282, 4.467, -8.342], [0.011, 3.576, -8.326], [-8.932, 8.078, -8.346], [0.009, -0.027, -8.329], [-3.828, 8.056, -8.322], [-1.272, 4.464, -8.334], [-3.825, 4.472, -8.332], [-7.659, 7.215, -8.309], [-2.547, 3.589, -8.302], [-5.116, 7.202, -8.299], [-5.097, 3.586, -8.294], [-7.662, 6.308, -7.032], [-2.55, 2.693, -7.028], [-7.66, 9.922, -7.022], [-5.111, 6.304, -7.026], [-2.546, 6.306, -7.024], [0.008, 2.692, -7.02], [-1.266, 1.79, -7.0], [1.286, 1.792, -6.988], [-6.388, 9.03, -6.986], [-1.266, 5.408, -6.986], [-3.829, 5.42, -6.982], [-6.39, 5.413, -6.976], [0.002, -0.013, -5.734], [-6.391, 8.12, -5.748], [-7.662, 7.221, -5.734], [-1.274, 0.894, -5.743], [-2.555, 3.605, -5.738], [-8.939, 8.111, -5.74], [-3.834, 4.506, -5.748], [-1.277, 4.502, -5.747], [0.008, 3.602, -5.736], [-5.108, 3.607, -5.732], [-6.391, 4.495, -5.752], [-5.12, 7.222, -5.733], [-2.559, 2.707, -4.475], [-1.278, 1.805, -4.454], [-7.668, 9.928, -4.466], [-5.103, 6.32, -4.473], [-6.389, 9.03, -4.456], [-2.553, 6.322, -4.474], [-7.662, 6.314, -4.475], [0.001, 2.702, -4.471], [1.277, 1.8, -4.454], [-3.826, 5.418, -4.456], [-1.277, 5.415, -4.457], [-6.38, 5.415, -4.464], [-6.387, 8.13, -3.194], [-3.832, 4.517, -3.194], [-6.387, 4.517, -3.194], [-1.278, 4.517, -3.194], [-8.942, 8.13, -3.194], [-1.278, 0.903, -3.194], [-7.665, 7.227, -3.194], [-5.11, 3.613, -3.194], [-5.11, 7.227, -3.194], [-2.555, 3.613, -3.194], [-10.22, 7.227, -3.194], [0.0, 3.613, -3.194], [-7.665, 6.323, -1.916], [-2.555, 6.323, -1.916], [-5.11, 6.323, -1.916], [-2.555, 2.71, -1.916], [-7.665, 9.936, -1.916], [0.0, 2.71, -1.916], [-6.387, 9.033, -1.916], [-3.832, 5.42, -1.916], [-6.387, 5.42, -1.916], [-1.278, 5.42, -1.916], [1.278, 1.807, -1.916], [-1.278, 1.807, -1.916], [-6.387, 8.13, -0.639], [-3.832, 4.517, -0.639], [-6.387, 4.517, -0.639], [-1.278, 4.517, -0.639], [-8.942, 8.13, -0.639], [-1.278, 0.903, -0.639], [-7.665, 7.227, -0.639], [-5.11, 3.613, -0.639], [-5.11, 7.227, -0.639], [-2.555, 3.613, -0.639], [0.0, 0.0, -0.639], [0.0, 3.613, -0.639], [-7.665, 6.323, 0.639], [-2.555, 6.323, 0.639], [-5.11, 6.323, 0.639], [-2.555, 2.71, 0.639], [-7.665, 9.936, 0.639], [0.0, 2.71, 0.639], [-6.387, 9.033, 0.639], [-3.832, 5.42, 0.639], [-6.387, 5.42, 0.639], [-1.278, 5.42, 0.639], [-8.942, 9.033, 0.639], [-1.278, 1.807, 0.639], [-6.387, 8.13, 1.916], [-3.832, 4.517, 1.916], [-6.387, 4.517, 1.916], [-1.278, 4.517, 1.916], [-8.942, 8.13, 1.916], [-1.278, 0.903, 1.916], [-7.665, 7.227, 1.916], [-5.11, 3.613, 1.916], [-5.11, 7.227, 1.916], [-2.555, 3.613, 1.916], [-10.22, 7.227, 1.916], [0.0, 3.613, 1.916], [-7.665, 6.323, 3.194], [-2.555, 6.323, 3.194], [-5.11, 6.323, 3.194], [-2.555, 2.71, 3.194], [-7.665, 9.936, 3.194], [0.0, 2.71, 3.194], [-6.387, 9.033, 3.194], [-3.832, 5.42, 3.194], [-6.387, 5.42, 3.194], [-1.278, 5.42, 3.194], [1.278, 1.807, 3.194], [-1.278, 1.807, 3.194], [0.003, 3.613, 4.454], [0.006, -0.001, 4.457], [-5.111, 3.611, 4.456], [-2.554, 3.616, 4.455], [-7.666, 7.218, 4.458], [-5.113, 7.222, 4.46], [-6.394, 8.121, 4.468], [-6.391, 4.507, 4.468], [-1.275, 4.512, 4.472], [-8.939, 8.127, 4.471], [-3.834, 4.509, 4.466], [-1.274, 0.896, 4.468], [-0.003, 2.696, 5.742], [-5.11, 6.306, 5.744], [-6.386, 9.02, 5.73], [-2.555, 6.307, 5.74], [1.277, 1.8, 5.73], [-1.28, 1.8, 5.724], [-1.278, 5.417, 5.732], [-7.666, 9.921, 5.745], [-6.384, 5.407, 5.732], [-3.832, 5.409, 5.731], [-7.666, 6.304, 5.742], [-2.553, 2.695, 5.74], [-0.006, 3.603, 6.976], [-5.104, 3.6, 6.986], [-5.103, 7.213, 6.992], [-7.662, 7.212, 6.978], [0.001, -0.004, 6.98], [-2.556, 3.603, 6.983], [-3.826, 4.498, 7.01], [-3.827, 8.11, 7.014], [-6.389, 8.115, 7.023], [-8.94, 8.116, 7.024], [-1.285, 0.883, 7.019], [-1.276, 4.501, 7.026], [-8.941, 9.007, 8.298], [-6.389, 9.014, 8.295], [-1.277, 5.403, 8.307], [-1.287, 1.773, 8.3], [-3.832, 5.393, 8.316], [-0.008, 2.634, 8.325], [-6.381, 5.391, 8.315], [-7.668, 6.272, 8.33], [-2.549, 6.264, 8.334], [-5.111, 6.279, 8.335], [-2.55, 2.649, 8.338], [-7.669, 9.892, 8.333], [-0.002, 3.726, 9.308], [-7.662, 7.358, 9.322], [-5.11, 3.777, 9.328], [-2.574, 3.761, 9.344], [-5.096, 7.383, 9.343], [-0.004, 0.149, 9.35], [-3.828, 4.43, 9.565], [-3.832, 8.045, 9.569], [-6.403, 8.049, 9.615], [-8.933, 8.026, 9.626], [1.258, 4.39, 9.62], [-1.265, 4.393, 9.627], [-7.376, 8.944, 11.978], [-0.408, 4.6, 12.184], [-7.31, 6.282, 12.554], [-0.024, 1.563, 12.62], [-3.075, 3.705, 12.671], [-6.871, 6.195, 15.302], [-3.468, 3.865, 15.37], [-7.312, 9.217, 15.266], [-0.443, 4.444, 15.325], [-0.028, 1.403, 15.429], [-3.89, 6.834, 15.392], [-7.286, 9.24, 18.271], [-3.9, 6.839, 18.344], [-0.457, 4.425, 18.28], [-0.05, 1.421, 18.321], [-6.864, 6.224, 18.239], [-3.454, 3.819, 18.343]]}, "structure_relaxed_in_r2scan": {"lattice_angstrom": [[2.555, 3.613, 0.0], [-10.22, 7.227, 0.0], [-2.945, -0.509, 36.433]], "species": ["S", "La", "S", "S", "La", "La", "S", "S", "S", "La", "La", "N", "N", "N", "N", "N", "N", "B", "B", "B", "B", "B", "B", "N", "N", "B", "N", "B", "N", "N", "N", "B", "B", "B", "B", "N", "N", "N", "N", "N", "N", "B", "B", "B", "B", "B", "B", "B", "N", "B", "N", "B", "N", "N", "N", "B", "B", "N", "B", "N", "B", "N", "N", "B", "N", "N", "N", "B", "B", "B", "B", "N", "N", "N", "N", "N", "N", "B", "B", "B", "B", "B", "B", "N", "N", "N", "N", "N", "N", "B", "B", "B", "B", "B", "B", "N", "N", "N", "N", "N", "N", "B", "B", "B", "B", "B", "B", "N", "N", "N", "N", "N", "N", "B", "B", "B", "B", "B", "B", "N", "N", "N", "N", "N", "N", "B", "B", "B", "B", "B", "B", "N", "N", "N", "N", "N", "N", "B", "B", "B", "B", "B", "B", "B", "B", "B", "B", "B", "B", "N", "N", "N", "N", "N", "N", "N", "N", "B", "N", "B", "B", "B", "N", "B", "B", "N", "N", "B", "B", "B", "B", "B", "B", "N", "N", "N", "N", "N", "N", "B", "B", "B", "B", "B", "N", "B", "N", "N", "N", "N", "N", "B", "B", "B", "B", "B", "B", "N", "N", "N", "N", "N", "N", "La", "La", "S", "S", "S", "La", "La", "S", "S", "La", "S", "La", "La", "La", "S", "S", "S"], "cartesian_positions_angstrom": [[-0.087, 1.272, -15.277], [-3.907, 6.692, -15.422], [-6.889, 6.1, -15.253], [-3.492, 3.668, -15.177], [-7.345, 9.127, -15.239], [-0.495, 4.258, -15.202], [-6.965, 8.888, -12.487], [-3.9, 6.715, -12.601], [-0.875, 4.454, -12.422], [-6.865, 6.167, -12.224], [-3.529, 3.565, -12.097], [-7.671, 6.246, -9.604], [-2.555, 2.667, -9.593], [-2.523, 6.268, -9.594], [-5.126, 6.234, -9.595], [-0.003, 2.656, -9.56], [-7.68, 9.897, -9.548], [-6.415, 9.217, -9.373], [-1.265, 1.997, -9.351], [-3.829, 5.606, -9.372], [1.273, 2.005, -9.34], [-1.268, 5.588, -9.342], [-6.39, 5.57, -9.33], [-6.391, 8.108, -8.337], [1.271, 4.508, -8.322], [0.003, 3.618, -8.352], [-8.946, 8.111, -8.322], [-0.006, 0.009, -8.346], [-3.837, 8.089, -8.311], [-1.274, 4.503, -8.311], [-3.829, 4.509, -8.312], [-7.672, 7.226, -8.35], [-2.556, 3.624, -8.332], [-5.12, 7.205, -8.349], [-5.1, 3.605, -8.337], [-7.669, 6.315, -7.029], [-2.553, 2.712, -7.022], [-7.666, 9.936, -7.016], [-5.117, 6.315, -7.022], [-2.551, 6.321, -7.02], [-0.002, 2.711, -7.019], [-1.276, 1.811, -7.006], [1.279, 1.815, -7.002], [-6.395, 9.034, -7.01], [-1.275, 5.429, -6.998], [-3.833, 5.427, -7.008], [-6.393, 5.413, -7.006], [0.001, -0.006, -5.748], [-6.388, 8.122, -5.75], [-7.666, 7.223, -5.752], [-1.278, 0.901, -5.745], [-2.556, 3.612, -5.748], [-8.942, 8.126, -5.743], [-3.836, 4.512, -5.745], [-1.278, 4.517, -5.742], [-0.0, 3.608, -5.747], [-5.112, 3.608, -5.75], [-6.392, 4.504, -5.747], [-5.115, 7.22, -5.751], [-2.553, 2.709, -4.472], [-1.278, 1.804, -4.466], [-7.665, 9.929, -4.468], [-5.11, 6.323, -4.473], [-6.387, 9.028, -4.47], [-2.556, 6.327, -4.472], [-7.664, 6.316, -4.473], [0.0, 2.705, -4.468], [1.277, 1.804, -4.465], [-3.832, 5.421, -4.468], [-1.279, 5.423, -4.464], [-6.385, 5.414, -4.472], [-6.387, 8.13, -3.194], [-3.832, 4.517, -3.194], [-6.387, 4.517, -3.194], [-1.278, 4.517, -3.194], [-8.942, 8.13, -3.194], [-1.278, 0.903, -3.194], [-7.665, 7.227, -3.194], [-5.11, 3.613, -3.194], [-5.11, 7.227, -3.194], [-2.555, 3.613, -3.194], [-10.22, 7.227, -3.194], [0.0, 3.613, -3.194], [-7.665, 6.323, -1.916], [-2.555, 6.323, -1.916], [-5.11, 6.323, -1.916], [-2.555, 2.71, -1.916], [-7.665, 9.936, -1.916], [0.0, 2.71, -1.916], [-6.387, 9.033, -1.916], [-3.832, 5.42, -1.916], [-6.387, 5.42, -1.916], [-1.278, 5.42, -1.916], [1.278, 1.807, -1.916], [-1.278, 1.807, -1.916], [-6.387, 8.13, -0.639], [-3.832, 4.517, -0.639], [-6.387, 4.517, -0.639], [-1.278, 4.517, -0.639], [-8.942, 8.13, -0.639], [-1.278, 0.903, -0.639], [-7.665, 7.227, -0.639], [-5.11, 3.613, -0.639], [-5.11, 7.227, -0.639], [-2.555, 3.613, -0.639], [0.0, 0.0, -0.639], [0.0, 3.613, -0.639], [-7.665, 6.323, 0.639], [-2.555, 6.323, 0.639], [-5.11, 6.323, 0.639], [-2.555, 2.71, 0.639], [-7.665, 9.936, 0.639], [0.0, 2.71, 0.639], [-6.387, 9.033, 0.639], [-3.832, 5.42, 0.639], [-6.387, 5.42, 0.639], [-1.278, 5.42, 0.639], [-8.942, 9.033, 0.639], [-1.278, 1.807, 0.639], [-6.387, 8.13, 1.916], [-3.832, 4.517, 1.916], [-6.387, 4.517, 1.916], [-1.278, 4.517, 1.916], [-8.942, 8.13, 1.916], [-1.278, 0.903, 1.916], [-7.665, 7.227, 1.916], [-5.11, 3.613, 1.916], [-5.11, 7.227, 1.916], [-2.555, 3.613, 1.916], [-10.22, 7.227, 1.916], [0.0, 3.613, 1.916], [-7.665, 6.323, 3.194], [-2.555, 6.323, 3.194], [-5.11, 6.323, 3.194], [-2.555, 2.71, 3.194], [-7.665, 9.936, 3.194], [0.0, 2.71, 3.194], [-6.387, 9.033, 3.194], [-3.832, 5.42, 3.194], [-6.387, 5.42, 3.194], [-1.278, 5.42, 3.194], [1.278, 1.807, 3.194], [-1.278, 1.807, 3.194], [0.0, 3.612, 4.472], [0.001, -0.002, 4.472], [-5.11, 3.614, 4.466], [-2.554, 3.613, 4.469], [-7.664, 7.23, 4.465], [-5.111, 7.226, 4.468], [-6.386, 8.134, 4.471], [-6.388, 4.517, 4.473], [-1.277, 4.515, 4.472], [-8.942, 8.132, 4.473], [-3.831, 4.515, 4.47], [-1.277, 0.904, 4.474], [-0.004, 2.703, 5.753], [-5.11, 6.324, 5.751], [-6.388, 9.03, 5.75], [-2.552, 6.321, 5.748], [1.276, 1.801, 5.752], [-1.28, 1.798, 5.756], [-1.277, 5.414, 5.753], [-7.666, 9.931, 5.752], [-6.386, 5.416, 5.754], [-3.832, 5.417, 5.749], [-7.666, 6.322, 5.743], [-2.555, 2.704, 5.75], [-0.004, 3.612, 7.011], [-5.106, 3.623, 7.008], [-5.106, 7.237, 7.012], [-7.665, 7.235, 7.0], [-0.0, 0.003, 7.021], [-2.562, 3.619, 7.011], [-3.834, 4.522, 7.019], [-3.83, 8.133, 7.024], [-6.386, 8.133, 7.024], [-8.942, 8.129, 7.025], [-1.281, 0.894, 7.029], [-1.282, 4.512, 7.032], [-8.931, 9.025, 8.343], [-6.388, 9.048, 8.334], [-1.287, 5.422, 8.349], [-1.287, 1.785, 8.354], [-3.838, 5.432, 8.351], [-0.006, 2.668, 8.317], [-6.38, 5.43, 8.353], [-7.656, 6.314, 8.317], [-2.558, 6.305, 8.33], [-5.113, 6.318, 8.328], [-2.56, 2.686, 8.337], [-7.662, 9.927, 8.318], [-0.001, 3.765, 9.328], [-7.653, 7.401, 9.35], [-5.114, 3.808, 9.352], [-2.584, 3.791, 9.376], [-5.093, 7.418, 9.361], [0.005, 0.161, 9.414], [-3.846, 4.475, 9.552], [-3.831, 8.082, 9.564], [-6.379, 8.095, 9.595], [-8.909, 8.079, 9.595], [1.252, 4.429, 9.604], [-1.284, 4.438, 9.605], [-7.323, 9.086, 12.048], [-0.44, 4.478, 12.237], [-7.228, 6.36, 12.404], [-0.029, 1.458, 12.58], [-3.102, 3.588, 12.554], [-6.826, 6.15, 15.179], [-3.458, 3.797, 15.311], [-7.271, 9.18, 15.175], [-0.445, 4.387, 15.253], [-0.014, 1.363, 15.398], [-3.871, 6.784, 15.32], [-7.281, 9.188, 18.191], [-3.888, 6.788, 18.246], [-0.46, 4.366, 18.236], [-0.044, 1.362, 18.29], [-6.854, 6.173, 18.105], [-3.452, 3.77, 18.268]]}}], "notes_on_the_results": {"notes": ["the search could add or remove atoms at the chemical potentials given, as if from a reservoir, and the interface energy includes what that gained; had the two crystals been their only source, with pure elements left over, the same cells would give 3.88 J/m², or less if those elements reacted in turn"]}, "run_times": ["structure search with the learned potential PET-MAD, 2 runs (110 to 220 atoms): 638 to 648 s each on 16 vCPUs (AMD EPYC, Intel Xeon).", "r²SCAN relaxation in our DFT code (220 atoms): 417 s on 16 vCPUs (AMD EPYC).", "r²SCAN single point in our DFT code (220 atoms): 555 s on 16 vCPUs (AMD EPYC)."]}